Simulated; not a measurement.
{"formula": "SiC", "crystal": "4H-SiC", "space_group": "P6_3mc", "property": "how much a point defect lowers the lattice thermal conductivity", "of": {"defect": "Zr on C's site", "site": "2a (0, 0, 0.1874)", "charge": 1, "unpaired_electrons": 1, "guest's_distance_from_that_site_in_r²SCAN_Å": 0.97, "masses_amu": {"Zr": 91.2, "C": 12.0}, "1e20_per_cm3_as_percent_of_the_atoms": 0.1}, "series": ["Defects on C's site in 4H-SiC, at a charge of +1, as scatterers of heat", "Zr on C's site in 4H-SiC, at each charge, as a scatterer of heat", "Zr on C's site in different crystals, at a charge of +1, as a scatterer of heat"], "method": {"programs": "VASP 6.6.1 for the forces, phono3py 4.13 for three-phonon scattering and the Boltzmann equation, FourPhonon 1.3 for four-phonon scattering, and our own scripts for the sum over the three lowest branches, isotope scattering (by Tamura's formula), relaxations, force constants and T-matrix", "steps": ["The defect's spin and starting structure were taken from a separate search of ours in VASP, among several structures. By that search's energies in r²SCAN, set against HSE06's band edges, this is its stable charge for Fermi levels from 1.72 to 2.52 eV above the valence-band top, in a gap of 3.14 eV.", "It was relaxed in r²SCAN in supercells of 72 and 256 sites, and from r²SCAN's structure in HSE06 and in PBEsol in 72, each at that method's own lattice constants, in a uniform background charge, with its spin held. Since one k-point can distort a defect in the small supercell, r²SCAN relaxed it there with 3 symmetric ones, and the force that one alone then leaves was taken out of the other two methods' relaxations. Its distances and stretching constants are given for the large supercell in r²SCAN, and for the small one in the other two. ", "In each of those, force constants were calculated for the guest and its first neighbours, and for any far-moved or spin-bearing atoms and their neighbours, by moves of ±0.02 Å, with symmetry used for equivalent atoms. In r²SCAN's small supercell that was done for the nearest 21 atoms, out to about the second neighbours, and every method takes the outer ones' part from there. HSE06 and PBEsol take the change from the small supercell to the large one from r²SCAN. Further out, to about 8 Å, the change in the force constants comes from the defect's strain and the pure crystal's third-order constants.", "Each phonon's rate of scattering is the T-matrix's, which holds to all orders for one defect in an endless crystal (after Mingo and others, 2010). It's averaged over the defect's orientations, multiplied by the concentration, and added to the phonon's other rates. A rate that is given for a frequency is a weighted mean over the phonons within about 12% of it, each scaled to it as the fourth power (or within about 20% and as the square, for the pure crystal's). So near a sharp resonance it can be far from the rate at that very frequency. Mass and bonds interfere, so their separate parts don't add up to the whole. A resonance here is a frequency at which one scattering channel's phase shift rises through an odd multiple of π/2, where that channel scatters as strongly as it can. It may be sharp or very broad, and is counted only if the shift goes on by at least 0.1π before it falls back. The shifts are found with the crystal's spectrum smoothed over about 0.2% of its highest frequency, so a resonance that needs a sharper feature of that spectrum, such as a flat band's edge, isn't counted. In 200 tests on coarser grids of frequencies and wavevectors, 96% gave the same result within 3%. In the others the lowest resonance moved by up to 60%, or was found on only one grid.", "The pure crystal was relaxed in each method, at 0 K and with no thermal expansion. HSE06's was relaxed in r²SCAN with the hybrid's change in the forces and stress added, as found in a supercell of 72 atoms.", "Its harmonic force constants come from moving each atom by ±0.02 Å, in r²SCAN in a supercell of 256 atoms. HSE06's and PBEsol's are those, plus the method's own difference from r²SCAN in 72 atoms. Each supercell has one k-point, away from Γ, and a cutoff of 420 eV. The dipoles' long-range part has VASP's Born charges in PBEsol, and the electronic permittivity in r²SCAN from our DFT code. It's multiplied by 1.02 in HSE06 and 0.92 in PBEsol, as fitted to their distant force constants.", "Its third- and fourth-order constants were fitted to the forces in small, randomly shaken supercells, in r²SCAN and in PBEsol. HSE06 has no fit of its own. It takes r²SCAN's, with the third order multiplied by 1.03, the ratio of the two methods' cubic forces in one shaken supercell.", "The conductivity is the lattice's alone, with three-phonon, four-phonon and natural isotope scattering, and is a mean over directions unless one is named. Relaxation times were summed over a mesh of 3,703 wavevectors, except in the three lowest branches, which our own script summed over 6,000 distinct ones that crowd towards Γ. There the three- and four-phonon rates are interpolated, with the three-phonon ones near Γ calculated on meshes two and four times as fine. For longer waves than were calculated, both are taken to fall as the square of the frequency. What the full solution of the Boltzmann equation adds to the relaxation times' result was taken from a mesh of 1,125 wavevectors, and the tunnelling between branches was added."], "known_error": "This method missed our pass mark against measurements at 300 K. For 11 impurities that give few free carriers, r²SCAN's added thermal resistivity is typically off by a factor of 1.6, either way, where the mark was 1.5. The worst three are off by 2.5 to 3, and the conductivity itself typically by 22%. Of 21 pairs of their samples that differ clearly, 15 are in the right order. A twelfth impurity gave no result. It's much worse for dopants that give free carriers. For five in Si, 3C-SiC and GaN, the measured added resistivity is typically four times r²SCAN's, and can be far more, probably because the carriers' own scattering is left out. So these values aren't those of a crystal with that many free carriers. The change in the force constants is cut off beyond the nearest atoms, in every method alike. Against r²SCAN's own forces for a frozen sound wave, on ten dopants, that put the bonds' part of the scattering off by about 10% in the middle of the acoustic band, and by a typical factor of 1.5 (2.7 at worst) at the lowest frequencies tested, either way. Against published calculations of 12 defects, r²SCAN's added resistivity is within 40% for nine. For three shallow dopants it's about two to four times smaller than theirs, which we haven't explained."}, "results": {"r²SCAN": {"mean_conductivity_at_300_K_without_free_carriers_W_per_m_K": {"pure": 412, "1e17 per cm³": 408, "1e18 per cm³": 380, "1e19 per cm³": 270, "1e20 per cm³": 122, "1e21 per cm³": 40.3}, "defects_per_cm3_that_lower_it_by": {"a tenth": 1.4e+18, "half": 2.5e+19}, "with_1e20_defects_per_cm3": {"fall_at_300_K_percent": 70, "added_thermal_resistivity_at_300_K_m_K_per_kW": 5.8, "conductivity_at_300_K_with_part_of_the_scattering_W_per_m_K": {"the change of mass alone": 165, "the change of the bonds alone": 190}, "other_conductivities_W_per_m_K": {"across c, at 300 K": {"pure": 438, "with_defects": 123}, "along c, at 300 K": {"pure": 360, "with_defects": 121}, "at 200 K": {"pure": 898, "with_defects": 195}, "at 400 K": {"pure": 260, "with_defects": 92.8}, "at 600 K": {"pure": 150, "with_defects": 66.7}, "with boundaries that limit free paths to 20 nm, at 300 K": {"pure": 32.1, "with_defects": 19.6}, "with boundaries that limit free paths to 100 nm, at 300 K": {"pure": 93.8, "with_defects": 34.5}, "with boundaries that limit free paths to 1000 nm, at 300 K": {"pure": 233, "with_defects": 55.5}}, "below_which_half_of_the_heat_is_carried_by_relaxation_times_at_300_K": {"frequency_THz": {"pure": 5.1}, "free_path_nm": {"pure": 700}}, "mean_scattering_rates_of_phonons_at_300_K_per_ns": {"2 THz": {"by_the_defects": 1.1, "by_their_mass_alone": 0.69, "by_their_bonds_alone": 0.33, "in_the_pure_crystal": 1.9}, "3 THz": {"by_the_defects": 9.1, "by_their_mass_alone": 4.8, "by_their_bonds_alone": 1.7, "in_the_pure_crystal": 6.6}, "4 THz": {"by_the_defects": 120, "by_their_mass_alone": 26, "by_their_bonds_alone": 6.1, "in_the_pure_crystal": 6.6}, "6 THz": {"by_the_defects": 210, "by_their_mass_alone": 350, "by_their_bonds_alone": 75, "in_the_pure_crystal": 22}, "8 THz": {"by_the_defects": 230, "by_their_mass_alone": 98, "by_their_bonds_alone": 230, "in_the_pure_crystal": 30}, "12 THz": {"by_the_defects": 250, "by_their_mass_alone": 71, "by_their_bonds_alone": 230, "in_the_pure_crystal": 100}}}, "lowest_resonance": {"frequency_THz": 4.5}, "the_guest's_neighbours": [{"to": "1 C", "distance_Å": 2.34, "stretching_constant_eV_per_Å2": 8.9}, {"to": "1 Si", "distance_Å": 2.34, "stretching_constant_eV_per_Å2": 13.9}, {"to": "2 Si", "distance_Å": 2.37, "stretching_constant_eV_per_Å2": 15.6}, {"to": "1 Si", "distance_Å": 2.66, "stretching_constant_eV_per_Å2": 6.4}], "C's_neighbours_in_the_pure_crystal": [{"to": "4 Si", "distance_Å": 1.89, "stretching_constant_eV_per_Å2": 10.1}], "principal_stiffnesses_against_moving_that_atom_alone_eV_per_Å2": {"Zr": [17.6, 21.4, 38.8], "C in the pure crystal": [25.3, 25.3, 25.5]}}, "HSE06": {"mean_conductivity_at_300_K_without_free_carriers_W_per_m_K": {"pure": 454, "1e17 per cm³": 449, "1e18 per cm³": 414, "1e19 per cm³": 289, "1e20 per cm³": 128, "1e21 per cm³": 42.2}, "defects_per_cm3_that_lower_it_by": {"a tenth": 1.2e+18, "half": 2.3e+19}, "with_1e20_defects_per_cm3": {"fall_at_300_K_percent": 72, "added_thermal_resistivity_at_300_K_m_K_per_kW": 5.6, "conductivity_at_300_K_with_part_of_the_scattering_W_per_m_K": {"the change of mass alone": 174, "the change of the bonds alone": 202}, "other_conductivities_W_per_m_K": {"across c, at 300 K": {"pure": 482, "with_defects": 129}, "along c, at 300 K": {"pure": 396, "with_defects": 128}, "at 200 K": {"pure": 973, "with_defects": 203}, "at 400 K": {"pure": 287, "with_defects": 98.1}, "at 600 K": {"pure": 165, "with_defects": 70.6}, "with boundaries that limit free paths to 20 nm, at 300 K": {"pure": 33.0, "with_defects": 20.1}, "with boundaries that limit free paths to 100 nm, at 300 K": {"pure": 98.2, "with_defects": 35.5}, "with boundaries that limit free paths to 1000 nm, at 300 K": {"pure": 251, "with_defects": 57.3}}, "below_which_half_of_the_heat_is_carried_by_relaxation_times_at_300_K": {"frequency_THz": {"pure": 5.1}, "free_path_nm": {"pure": 820}}, "mean_scattering_rates_of_phonons_at_300_K_per_ns": {"2 THz": {"by_the_defects": 1.1, "by_their_mass_alone": 0.69, "by_their_bonds_alone": 0.32, "in_the_pure_crystal": 1.8}, "3 THz": {"by_the_defects": 8.8, "by_their_mass_alone": 4.8, "by_their_bonds_alone": 1.7, "in_the_pure_crystal": 6.0}, "4 THz": {"by_the_defects": 100, "by_their_mass_alone": 26, "by_their_bonds_alone": 5.9, "in_the_pure_crystal": 5.9}, "6 THz": {"by_the_defects": 210, "by_their_mass_alone": 340, "by_their_bonds_alone": 72, "in_the_pure_crystal": 20}, "8 THz": {"by_the_defects": 230, "by_their_mass_alone": 96, "by_their_bonds_alone": 230, "in_the_pure_crystal": 30}, "12 THz": {"by_the_defects": 250, "by_their_mass_alone": 70, "by_their_bonds_alone": 240, "in_the_pure_crystal": 91}}}, "lowest_resonance": {"frequency_THz": 4.6}, "the_guest's_neighbours": [{"to": "1 C", "distance_Å": 2.32, "stretching_constant_eV_per_Å2": 9.3}, {"to": "1 Si", "distance_Å": 2.34, "stretching_constant_eV_per_Å2": 13.9}, {"to": "2 Si", "distance_Å": 2.35, "stretching_constant_eV_per_Å2": 16.2}, {"to": "1 Si", "distance_Å": 2.65, "stretching_constant_eV_per_Å2": 6.9}], "C's_neighbours_in_the_pure_crystal": [{"to": "4 Si", "distance_Å": 1.88, "stretching_constant_eV_per_Å2": 10.6}], "principal_stiffnesses_against_moving_that_atom_alone_eV_per_Å2": {"Zr": [17.9, 21.7, 39.6], "C in the pure crystal": [26.1, 26.1, 26.2]}}, "PBEsol": {"mean_conductivity_at_300_K_without_free_carriers_W_per_m_K": {"pure": 415, "1e17 per cm³": 409, "1e18 per cm³": 375, "1e19 per cm³": 259, "1e20 per cm³": 115, "1e21 per cm³": 38.0}, "defects_per_cm3_that_lower_it_by": {"a tenth": 1.1e+18, "half": 2.1e+19}, "with_1e20_defects_per_cm3": {"fall_at_300_K_percent": 72, "added_thermal_resistivity_at_300_K_m_K_per_kW": 6.3, "conductivity_at_300_K_with_part_of_the_scattering_W_per_m_K": {"the change of mass alone": 160, "the change of the bonds alone": 175}, "other_conductivities_W_per_m_K": {"across c, at 300 K": {"pure": 440, "with_defects": 115}, "along c, at 300 K": {"pure": 363, "with_defects": 115}, "at 200 K": {"pure": 888, "with_defects": 179}, "at 400 K": {"pure": 262, "with_defects": 87.7}, "at 600 K": {"pure": 151, "with_defects": 63.3}, "with boundaries that limit free paths to 20 nm, at 300 K": {"pure": 31.6, "with_defects": 19.1}, "with boundaries that limit free paths to 100 nm, at 300 K": {"pure": 92.0, "with_defects": 33.3}, "with boundaries that limit free paths to 1000 nm, at 300 K": {"pure": 230, "with_defects": 52.6}}, "below_which_half_of_the_heat_is_carried_by_relaxation_times_at_300_K": {"frequency_THz": {"pure": 4.9}, "free_path_nm": {"pure": 850}}, "mean_scattering_rates_of_phonons_at_300_K_per_ns": {"2 THz": {"by_the_defects": 1.4, "by_their_mass_alone": 0.81, "by_their_bonds_alone": 0.45, "in_the_pure_crystal": 2.2}, "3 THz": {"by_the_defects": 13, "by_their_mass_alone": 5.9, "by_their_bonds_alone": 2.4, "in_the_pure_crystal": 6.0}, "4 THz": {"by_the_defects": 280, "by_their_mass_alone": 35, "by_their_bonds_alone": 8.9, "in_the_pure_crystal": 5.8}, "6 THz": {"by_the_defects": 200, "by_their_mass_alone": 310, "by_their_bonds_alone": 160, "in_the_pure_crystal": 23}, "8 THz": {"by_the_defects": 230, "by_their_mass_alone": 78, "by_their_bonds_alone": 220, "in_the_pure_crystal": 35}, "12 THz": {"by_the_defects": 250, "by_their_mass_alone": 72, "by_their_bonds_alone": 230, "in_the_pure_crystal": 100}}}, "lowest_resonance": {"frequency_THz": 4.2}, "the_guest's_neighbours": [{"to": "1 C", "distance_Å": 2.32, "stretching_constant_eV_per_Å2": 8.8}, {"to": "1 Si", "distance_Å": 2.35, "stretching_constant_eV_per_Å2": 13.7}, {"to": "2 Si", "distance_Å": 2.37, "stretching_constant_eV_per_Å2": 15.0}, {"to": "1 Si", "distance_Å": 2.66, "stretching_constant_eV_per_Å2": 6.1}], "C's_neighbours_in_the_pure_crystal": [{"to": "4 Si", "distance_Å": 1.89, "stretching_constant_eV_per_Å2": 10.2}], "principal_stiffnesses_against_moving_that_atom_alone_eV_per_Å2": {"Zr": [16.3, 19.7, 37.0], "C in the pure crystal": [24.3, 24.3, 24.3]}}}, "agreement": "At 300 K, 1e20 of these defects per cm³ lower the mean conductivity by 70% in r²SCAN, 72% in HSE06 and 72% in PBEsol. So the methods agree closely on the added resistivity, whose largest value is 1.13 times the smallest. Beside that of the C that it replaces, the guest's mean stiffness is 2% higher in r²SCAN, 1% higher in HSE06 and the same in PBEsol. In every method the changes of mass and of the bonds scatter about equally. The lowest resonance is at 4.5 THz in r²SCAN, 4.6 THz in HSE06 and 4.2 THz in PBEsol.", "structure": {"host": {"cell_in_Å": {"r²SCAN": {"a": 3.076, "c": 10.071}, "HSE06": {"a": 3.069, "c": 10.048}, "PBEsol": {"a": 3.079, "c": 10.08}}, "sites_in_r²SCAN": [["Si", "2a", 0.0, 0.0, 0.0], ["Si", "2b", 0.3333, 0.6667, 0.25], ["C", "2a", 0.0, 0.0, 0.1874], ["C", "2b", 0.3333, 0.6667, 0.4381]], "starting_structure": "a calculated one from the Alexandria database"}, "the_guest's_place_in_r²SCAN_as_fractions_of_the_cell": [0.229, 0.114, 0.113], "nearby_atoms_in_r²SCAN_in_Å_from_the_guest_with_x_along_a_and_y_in_the_plane_of_a_and_b": [["Zr", 0.0, 0.0, 0.0], ["C", 1.1, 0.64, -1.95], ["Si", -0.53, -0.3, -2.26], ["Si", -0.66, 1.62, 1.6], ["Si", 1.07, -1.38, 1.6], ["C", 2.49, -0.32, 0.73], ["C", 0.96, 2.32, 0.73], ["Si", -1.98, -1.14, 1.35], ["C", -2.08, 0.61, -1.82], ["C", -0.51, -2.11, -1.82], ["Si", 2.58, -0.33, -1.18], ["Si", 1.01, 2.4, -1.18], ["Si", 2.51, 1.45, 1.4], ["C", -2.13, 2.42, 0.77], ["C", 1.03, -3.06, 0.77], ["Si", -2.05, 2.38, -1.12], ["Si", 1.03, -2.97, -1.12]]}, "notes": {"on all the methods": ["These values are for this defect alone, spread at random, with no clusters or precipitates. The higher concentrations may be far more than the crystal can dissolve.", "A charged defect comes with free carriers or with other defects that balance its charge, and their own scattering is left out, as is any heat that carriers conduct. For a shallow dopant, the free carriers can scatter more than the dopant does.", "The charge's pull on the ions is included only within the supercell. In 16 tests in r²SCAN, carrying it on to 11 Å by Coulomb's law typically raised the added resistivity by about 10% (from −4 to +21%), so it's probably a little low here, unless other charges screen that pull. The rates at the lowest frequencies typically rose by half, and at most nearly threefold, while some others fell. In 56 more tests it moved the lowest resonance by over 10% in about a tenth, and at most by a factor of two.", "Scattering by the defect's spin, or by its hopping between equivalent distortions, is left out.", "In r²SCAN the guest has moved 1.0 Å off the site of the C that it replaces, so it isn't a plain substitution.", "Spin–orbit coupling is left out.", "In r²SCAN, the added resistivity at 1e20 per cm³ changes by 4.2% without the finest mesh of wavevectors, by relaxation times, and by 4.6% if the second neighbours' own force constants come from the strain alone.", "In the small supercell, one k-point leaves a force of up to 0.30 eV/Å in r²SCAN on the structure that was relaxed with several. So the defect feels its periodic images strongly there, and the other methods' differences from r²SCAN are less sure.", "The pure crystal's own force constants and scattering rates were calculated once beforehand, in 392 core-hours, which the runs below leave out.", "VASP prints its BRMIX warning once in a charged cell's first, rough run, since that starts from neutral atoms' density. That one is harmless."]}, "run_times": ["r²SCAN relaxation in VASP, 3 runs (72 to 256 atoms): 668 to 1,967 s each on 32 vCPUs (AMD EPYC, Intel Xeon).", "r²SCAN relaxation in VASP (72 atoms): 85 s on 16 vCPUs (AMD EPYC).", "r²SCAN force constants in VASP, 3 runs (72 atoms): 1,138 to 2,040 s each on 16 vCPUs (AMD EPYC, Intel Xeon).", "the change in the force constants, and the supercell's stability, 8 runs: 1 to 3 s each on 4 vCPUs (AMD EPYC, Intel Xeon).", "r²SCAN force constants in VASP, 7 runs (256 atoms): 2,373 to 4,588 s each on 32 vCPUs (AMD EPYC, Intel Xeon).", "the T-matrix, and the Boltzmann equation in phono3py, 3 runs: 252 to 393 s each on 16 vCPUs (AMD EPYC).", "the scattering's phase shifts, for any resonances, 3 runs: 70 to 88 s each on 16 vCPUs (AMD EPYC, Intel Xeon).", "HSE06 relaxation in VASP (72 atoms): 519 s on 16 vCPUs (AMD EPYC).", "HSE06 single point, with the orbitals' phases, in VASP (72 atoms): 214 s on 16 vCPUs (Intel Xeon).", "HSE06 force constants in VASP, 4 runs (72 atoms): 789 to 1,805 s each on 16 vCPUs (AMD EPYC, Intel Xeon).", "PBEsol relaxation in VASP (72 atoms): 137 s on 16 vCPUs (AMD EPYC).", "PBEsol force constants in VASP (72 atoms): 1,217 s on 16 vCPUs (AMD EPYC)."]}